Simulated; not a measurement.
{"formula": "WPt12Zn3", "space_group": "P4/mmm", "property": "orbital make-up of the electronic states", "method": {"name": "r²SCAN, with Löwdin's projections of the states", "program": "our DFT code", "known_error": "In our tests on 61 crystals, our DFT code and VASP agreed within 0.05 eV on a centre and 1 point on a share nine times in ten, but another choice of orbitals often changes a share by 10 to 60% of itself, and typically moves a centre by 0.1 eV, or by 0.3 for an early metal's d and 0.7 for a metal's p."}, "notes": ["Our DFT code projects the states on free atoms' orbitals, made orthogonal by Löwdin's method, and our own script averages over energy, so counts and shares are approximate.", "A shell's centre is the mean energy of the middle 80% of its filled states, over all its element's atoms, and its marks are the means around their 10% and 90% points. Its count includes its share of the bonds, so a formally empty shell has one too.", "In our tests against measurement (in arXiv:1505.05245 and arXiv:2007.11150), r²SCAN put the d states of Zn and Cd 1.6 to 3.2 eV too high.", "Energies are from the Fermi level, and states are counted down to −12 eV, or −17 for W 5d and Zn 3d. A shell may have gaps between its marks, so its centre is a mean and needn't be a level. Weight in a distant band can pull a mark far out, and the centre too.", "Densities of states are of both spins, and are converged to about 5%, except beside narrow peaks and in dips. Those at the Fermi level are averaged over about 0.1 eV, so beside a steep edge they take in its tail.", "The rest of the states lies in shells that aren't named, such as most elements' outer s, or in no orbital, as between the atoms. Most metals' empty p shells aren't projected on, so their neighbours' counts and shares take in part of that weight.", "These states are calculated without spin–orbit coupling, which would split Pt 5d and W 5d."], "values": {"filled_shells": {"W 5d": {"electrons_per_atom": 4.8, "centre_eV": -4.16, "lower_mark_eV": -7.1, "upper_mark_eV": -0.8}, "Pt 5d": {"electrons_per_atom": 9.0, "centre_eV": -3.57, "lower_mark_eV": -6.4, "upper_mark_eV": -1.1}, "Zn 3d": {"electrons_per_atom": 10.0, "centre_eV": -7.11, "lower_mark_eV": -7.5, "upper_mark_eV": -5.8}}, "states_at_the_fermi_level_per_eV_per_atom": 0.79, "mean_states_per_eV_per_atom_in_ranges_from_the_fermi_level": {"−1.5 to 0 eV": 0.86, "−0.3 to 0 eV": 0.71, "0 to 0.3 eV": 0.67, "0 to 1.5 eV": 0.52}, "shares_at_the_fermi_level_percent": {"Pt 5d": 77, "W 5d": 9, "the rest": 14}, "states_at_the_fermi_level_per_eV_per_atom_of_its_element": {"W 5d": 1.07, "Pt 5d": 0.81, "Zn 3d": 0.013}}, "structure": {"cell": {"a": 3.911, "c": 15.595}, "sites": [["W", "1a", 0, 0, 0], ["Pt", "1c", 0.5, 0.5, 0], ["Pt", "1d", 0.5, 0.5, 0.5], ["Pt", "2h", 0.5, 0.5, 0.2496], ["Pt", "4i", 0, 0.5, 0.123], ["Pt", "4i", 0, 0.5, 0.3759], ["Zn", "1b", 0, 0, 0.5], ["Zn", "2g", 0, 0, 0.2557]], "relaxed_in": "r²SCAN", "starting_structure": "a calculated one from the Alexandria database"}, "ground_state": {"method": "r²SCAN", "program": "our DFT code", "energy_above_hull_meV_per_atom": 3, "magnetic_order": "none"}, "notes_on_the_results": {"notes": ["Within 1.5 eV of the Fermi level the density of states, per eV and atom and averaged over about 0.1 eV, is highest (1.38) at the lower end of that range. Within 1.5 eV of the Fermi level it is lowest (0.31) at +0.75 eV."]}, "run_times": {"this_property": ["Our DFT code, r²SCAN single point with density of states (16 atoms, 243 k-points, 1,445-point k-mesh for the density of states): 21 s on 16 vCPUs (AMD EPYC)."]}}